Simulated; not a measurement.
{"formula": "Rh4Pd", "space_group": "Immm", "property": "orbital make-up of the electronic states", "method": {"name": "r²SCAN, with Löwdin's projections of the states", "program": "our DFT code", "known_error": "In our tests on 61 crystals, our DFT code and VASP agreed within 0.05 eV on a centre and 1 point on a share nine times in ten, but another choice of orbitals often changes a share by 10 to 60% of itself, and typically moves a centre by 0.1 eV, or by 0.3 for an early metal's d and 0.7 for a metal's p."}, "notes": ["Our DFT code projects the states on free atoms' orbitals, made orthogonal by Löwdin's method, and our own script averages over energy, so counts and shares are approximate.", "A shell's centre is the mean energy of the middle 80% of its filled states, over all its element's atoms, and its marks are the means around their 10% and 90% points. Its count includes its share of the bonds, so a formally empty shell has one too.", "Energies are from the Fermi level, and states are counted down to −12 eV. A shell may have gaps between its marks, so its centre is a mean and needn't be a level. Weight in a distant band can pull a mark far out, and the centre too.", "Densities of states are of both spins, and are converged to about 5%, except beside narrow peaks and in dips. Those at the Fermi level are averaged over about 0.1 eV, so beside a steep edge they take in its tail.", "The rest of the states lies in shells that aren't named, such as most elements' outer s, or in no orbital, as between the atoms. Most metals' empty p shells aren't projected on, so their neighbours' counts and shares take in part of that weight."], "values": {"filled_shells": {"Rh 4d": {"electrons_per_atom": 8.1, "centre_eV": -2.99, "lower_mark_eV": -5.4, "upper_mark_eV": -0.6}, "Pd 4d": {"electrons_per_atom": 9.2, "centre_eV": -3.4, "lower_mark_eV": -5.4, "upper_mark_eV": -1.0}}, "states_at_the_fermi_level_per_eV_per_atom": 1.39, "mean_states_per_eV_per_atom_in_ranges_from_the_fermi_level": {"−1.5 to 0 eV": 1.33, "−0.3 to 0 eV": 1.36, "0 to 0.3 eV": 1.54, "0 to 1.5 eV": 0.95}, "shares_at_the_fermi_level_percent": {"Rh 4d": 81, "Pd 4d": 14, "the rest": 5}, "states_at_the_fermi_level_per_eV_per_atom_of_its_element": {"Rh 4d": 1.41, "Pd 4d": 0.99}}, "structure": {"cell": {"a": 2.703, "b": 3.813, "c": 13.529}, "sites": [["Rh", "4i", 0, 0, 0.2014], ["Rh", "4i", 0, 0, 0.398], ["Pd", "2a", 0, 0, 0]], "relaxed_in": "r²SCAN", "starting_structure": "a calculated one from the Alexandria database"}, "ground_state": {"method": "r²SCAN", "program": "our DFT code", "energy_above_hull_meV_per_atom": 54, "magnetic_order": "none"}, "notes_on_the_results": {"notes": ["Within 1.5 eV of the Fermi level the density of states, per eV and atom and averaged over about 0.1 eV, is highest (1.83) at +0.45 eV. Within 1.5 eV of the Fermi level it is lowest (0.21) at +1.15 eV."]}, "run_times": {"this_property": ["Our DFT code, r²SCAN single point with density of states (5 atoms, 13×13×13 k-mesh, 25×25×25 k-mesh for the density of states): 35 s on 16 vCPUs (AMD EPYC)."]}}